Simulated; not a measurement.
{"molecule": "Cu(OH)2", "what": "How dihydroxocopper ionises, takes up an electron and breaks into ions, in the gas", "formula": "H2CuO2", "ligands": {"OH": "hydroxo"}, "about": "Each species is calculated as one molecule in vacuum, in its lowest form found. Molecules are chosen to fill series, and some have never been made.", "series": ["The ions of M(OH)2, in the gas", "The ions of Cu(OH)X, in the gas", "The ions of CuX2, in the gas", "The ions of CuCp₂₋ₙ(OH)ₙ, in the gas", "The ions of CuF₂₋ₙ(OH)ₙ, in the gas", "The ions of CuCl₂₋ₙ(OH)ₙ, in the gas", "The ions of Cu(OH)₂₋ₙ(Me-amd)ₙ, in the gas", "The ions of Cu(OH)₂₋ₙ(dmap)ₙ, in the gas", "Ions by the loss of OH from M(OH)2, in the gas", "Ions by the loss of OH from Cu(OH)X, in the gas", "Ions by the loss of X from Cu(OH)X, in the gas", "Ions by the loss of X from CuX2, in the gas"], "method": {"program": "PySCF 2.15.1, with density fitting. Our own code converges most of its orbitals, by direct minimisation, moves the atoms, and does some of its sums in a faster order.", "structures": "Relaxed in ωB97X-D3(BJ) and def2-TZVP (def2-SVP on C and H past 12 atoms), with core potentials beyond Kr, and with diffuse s and p functions for an anion. Differences of its forces gave the harmonic vibrations. Hirshfeld's charges and spins rest on spherical, spin-restricted Hartree–Fock atoms in their ground configurations, with fractional fillings.", "search": "A neutral's shapes, conformers and spins were searched with the learned potential OrbMol-v2, and then with DFT. Each ion was relaxed in its likely spins, first in def2-SVP, from the neutral's structure, from forms that the potential proposed and, with up to 8 atoms, from stretched and bent ones. It's the lowest form that any start reached, even if its bonds changed. Other isomers weren't searched for, and may lie lower.", "energies": "Differences of single points on those structures, with all electrons and scalar relativity (X2C), in x2c-TZVPPall with diffuse s, p and d functions (on H, x2c-TZVPall with a diffuse s). Each electronic state is the lowest found in ωB97X-D3(BJ), and the other methods start from it. Open shells are unrestricted, and so is a singlet where that was found to lower it. The main method is ωB97M-V, whose VV10 term is added after convergence, and B2GP-PLYP is a double hybrid. Each species has the spin that is lowest in ωB97M-V, unless all three other functionals put another lower. PBE0, and r²SCAN more so, tend to spread a hole or an extra electron too widely, which makes such ions too stable. An anion counts only if it holds its electron, in ωB97M-V and at its own structure, since the energy of one that doesn't depends on the basis.", "CCSD(T)": "On BHandHLYP's determinant of the same state, in x2c-QZVPPall with diffuse s to f functions (on H, x2c-TZVPPall with diffuse s and p). The empty orbitals are cut to the natural ones with fillings over about 10⁻⁴, and MP2 adds the rest. The valence is correlated, with the outer core of groups 1 to 12 and the filled d shell of groups 13 and 14. It isn't extrapolated to a complete basis.", "shared_terms": "Every method's value includes the same spin–orbit shift, from two-component X2C with Boettger's screening, in a split-valence basis, with 30% exact and 70% non-collinear Slater exchange, whose spin part is scaled where a transition metal's spin would otherwise change. In tests that scaling itself lowered a state by up to 0.14 eV (2% of an ionisation energy), and which states had it isn't recorded. The shift can also miss much of a degenerate level's lowering, which matters most in small radicals of heavy metals. Adiabatic values and thresholds are for 0 K, with the same unscaled zero-point energies. Vertical ones have none. An affinity is positive where the anion lies below the neutral.", "neutrals_whose_search_was_refined_in_PBE0-D3(BJ)_in_dft": ["Cu(OH)", "OH"]}, "checks_against_measurements": ["On 24 measured vertical ionisation energies of transition metals' compounds (d⁰ and d¹⁰ halides and oxides, metallocenes and two carbonyls), ωB97M-V is off by a mean of 0.22 eV (2.3%), which passes the limit of 5% that was set beforehand, as do its trends. It had no case like this one, so this counts as unchecked.", "On 23 measured adiabatic ionisation energies of transition metals' compounds (small oxides, carbonyls, Cp compounds and three monofluorides), ωB97M-V is off by a mean of 0.22 eV (2.9%), which passes the limit of 5% that was set beforehand, as do its trends. It had no case like this one, so this counts as unchecked.", "On 36 measured adiabatic electron affinities of transition metals' compounds (mostly oxides and carbonyls, with only two halides), ωB97M-V is off by a mean of 0.20 eV (9.8%), which passes the limit of 12% that was set beforehand, as do its trends. It had no case like this one, so this counts as unchecked.", "On 14 measured vertical detachment energies (two thirds of them of metal halides' closed-shell anions), ωB97M-V is off by a mean of 0.13 eV (2.7%), but that is too few to judge. It gave no value for 1 more. Its mean signed error is -2.0%, and its largest is 0.22 eV. Its differences between related molecules are 17% off, and 5 of the 5 that are clearly not zero have the right sign. The other methods' mean errors are PBE0-D3(BJ) 11.1% on 14, r²SCAN-D4 15.0% on 14, B2GP-PLYP-D3(BJ) 5.4% on 14, CCSD(T) 1.2% on 14.", "On 16 measured thresholds of dissociative ionisation (of halomethanes, three hydrides and three carbonyls), ωB97M-V is off by a mean of 0.25 eV (2.1%), which passes the limit of 3% that was set beforehand, as do its trends. It had no case like this one, so this counts as unchecked.", "Vertical affinities and the other thresholds have no check of their own."], "check_of_the_search": "120 of these molecules, of up to 25 atoms, were drawn at random and calculated again from other starts, with twice the search. Of 63 main-group ones, 59 kept their ionisation energies and adiabatic affinity within 0.05 eV (about 0.5% of an ionisation energy), and in 1 a value changed by over 0.2 eV or only one search found the ion. Of 57 with a transition metal, 54 kept their ionisation energies and adiabatic affinity within 0.05 eV (about 0.5% of an ionisation energy), and in none a value changed by over 0.2 eV or only one search found the ion.", "check_in_a_second_code": "Psi4 1.11 repeated ωB97M-V's single points for 56 small molecules drawn at random, from its own first guess and with no search for the electronic state. Of 99 adiabatic ionisation energies and affinities, 88 agree within 0.02 eV (about 0.2% of an ionisation energy, or 1% of an affinity), and 9 differ by over 0.1 eV. In 8 of those Psi4's total energies are the higher, as they would be if it stopped in a higher state. The median difference is 0.3 meV. ", "doubts": ["Some of these results are doubtful; see the notes after them."], "ionisation": {"vertical_ionisation_energy": {"eV": {"ωB97M-V": 10.53, "PBE0-D3(BJ)": 10.46, "r²SCAN-D4": 10.32, "B2GP-PLYP-D3(BJ)": 10.01, "CCSD(T)": 10.54}, "agreement": "They agree on its sign, and span 0.53 eV (5% of ωB97M-V's).", "of_which_eV": {"spin–orbit": 0.0}}, "adiabatic_ionisation_energy": {"eV": {"ωB97M-V": 10.26, "PBE0-D3(BJ)": 10.16, "r²SCAN-D4": 10.0, "B2GP-PLYP-D3(BJ)": 9.83, "CCSD(T)": 10.4}, "agreement": "They agree on its sign, and span 0.57 eV (6% of ωB97M-V's).", "of_which_eV": {"zero-point": -0.08, "spin–orbit": 0.0}}, "the_ion's_relaxation_from_the_neutral's_structure_in_ωB97M-V_eV": -0.19, "the_orbital_that_is_emptied_in_ωB97M-V": {"percent_on": {"O 2p": 78, "Cu 3d": 21}, "rms_radius_Å": 1.1, "note": "One of the two states is a broken-symmetry singlet, which can make this orbital too local.", "without_that_electron_it_is_a": "singlet"}}, "attachment": {"vertical_electron_affinity": {"eV": {"ωB97M-V": 2.33, "PBE0-D3(BJ)": 2.15, "r²SCAN-D4": 2.03, "B2GP-PLYP-D3(BJ)": 3.14, "CCSD(T)": 2.58}, "agreement": "They agree on its sign, and span 1.11 eV (48% of ωB97M-V's).", "of_which_eV": {"spin–orbit": -0.01}}, "adiabatic_electron_affinity": {"eV": {"ωB97M-V": 2.53, "PBE0-D3(BJ)": 2.31, "r²SCAN-D4": 2.18, "B2GP-PLYP-D3(BJ)": 3.3, "CCSD(T)": 2.71}, "agreement": "They agree on its sign, and span 1.12 eV (44% of ωB97M-V's).", "of_which_eV": {"zero-point": 0.04, "spin–orbit": -0.01}}, "anion's_vertical_detachment_energy": {"eV": {"ωB97M-V": 2.92, "PBE0-D3(BJ)": 2.76, "r²SCAN-D4": 2.67, "B2GP-PLYP-D3(BJ)": 3.6, "CCSD(T)": 3.14}, "agreement": "They agree on its sign, and span 0.93 eV (32% of ωB97M-V's).", "of_which_eV": {"spin–orbit": -0.03}}, "the_ion's_relaxation_from_the_neutral's_structure_in_ωB97M-V_eV": -0.15, "the_extra_electron's_orbital_in_the_relaxed_anion_in_ωB97M-V": {"percent_on": {"Cu 3d": 62, "Cu 4s": 19, "O 2p": 17}, "rms_radius_Å": 1.2, "without_that_electron_it_is_a": "doublet"}}, "breaking": {"a_threshold_is": "The least energy that an electron has to bring, for two parts at rest in their lowest forms. An ion can appear later than that, since no barrier or rate of breaking is calculated, and attachment happens only at the molecule's resonances, which aren't calculated either. A negative threshold means that the step gives out energy. To break a bond into neutrals or an ion pair, an electron usually has to excite the molecule first, which can take several eV more than the energy given. Only the breaks that are listed were calculated, and another, such as one within a ligand or the loss of H2 or HX, may need less.", "breaks": [{"parts": [{"species": "Cu(OH)", "name": "hydroxocopper", "spins": {"Cu(OH)": "singlet", "Cu(OH)⁺": "doublet", "Cu(OH)⁻": "doublet"}, "in_ωB97M-V_eV": {"adiabatic ionisation energy": 9.21, "adiabatic electron affinity": 0.89}}, {"species": "OH", "name": "hydroxyl radical", "spins": {"OH": "doublet", "OH⁺": "triplet", "OH⁻": "singlet"}, "in_ωB97M-V_eV": {"adiabatic ionisation energy": 12.98, "adiabatic electron affinity": 1.7}}], "thresholds": [{"bond dissociation energy at 0 K": "Cu(OH)2 → Cu(OH) + OH", "eV": {"ωB97M-V": 2.94, "PBE0-D3(BJ)": 3.06, "r²SCAN-D4": 3.45, "B2GP-PLYP-D3(BJ)": 2.29, "CCSD(T)": 2.93}, "agreement": "They agree on its sign, and span 1.16 eV (39% of ωB97M-V's).", "of_which_eV": {"zero-point": -0.15, "spin–orbit": 0.01}}, {"dissociative ionisation": "e⁻ + Cu(OH)2 → Cu(OH)⁺ + OH + 2 e⁻", "eV": {"ωB97M-V": 12.15, "PBE0-D3(BJ)": 12.2, "r²SCAN-D4": 12.57, "B2GP-PLYP-D3(BJ)": 11.73, "CCSD(T)": 12.31}, "agreement": "They agree on its sign, and span 0.84 eV (7% of ωB97M-V's).", "of_which_eV": {"zero-point": -0.18, "spin–orbit": 0.01}, "dissociation_energy_of_Cu(OH)2⁺_into_these_in_ωB97M-V_eV": 1.89}, {"dissociative ionisation": "e⁻ + Cu(OH)2 → Cu(OH) + OH⁺ + 2 e⁻", "eV": {"ωB97M-V": 15.92, "PBE0-D3(BJ)": 16.02, "r²SCAN-D4": 16.44, "B2GP-PLYP-D3(BJ)": 15.22, "CCSD(T)": 15.85}, "agreement": "They agree on its sign, and span 1.22 eV (8% of ωB97M-V's).", "of_which_eV": {"zero-point": -0.19, "spin–orbit": 0.01}, "dissociation_energy_of_Cu(OH)2⁺_into_these_in_ωB97M-V_eV": 5.66}, {"dissociative attachment": "e⁻ + Cu(OH)2 → Cu(OH)⁻ + OH", "eV": {"ωB97M-V": 2.05, "PBE0-D3(BJ)": 2.05, "r²SCAN-D4": 2.28, "B2GP-PLYP-D3(BJ)": 1.35, "CCSD(T)": 1.98}, "agreement": "They agree on its sign, and span 0.93 eV (45% of ωB97M-V's).", "of_which_eV": {"zero-point": -0.17, "spin–orbit": 0.01}, "dissociation_energy_of_Cu(OH)2⁻_into_these_in_ωB97M-V_eV": 4.57}, {"dissociative attachment": "e⁻ + Cu(OH)2 → Cu(OH) + OH⁻", "eV": {"ωB97M-V": 1.23, "PBE0-D3(BJ)": 1.49, "r²SCAN-D4": 1.83, "B2GP-PLYP-D3(BJ)": 0.55, "CCSD(T)": 1.15}, "agreement": "They agree on its sign, and span 1.28 eV (104% of ωB97M-V's).", "of_which_eV": {"zero-point": -0.15, "spin–orbit": 0.01}, "dissociation_energy_of_Cu(OH)2⁻_into_these_in_ωB97M-V_eV": 3.76}, {"ion pair": "e⁻ + Cu(OH)2 → Cu(OH)⁺ + OH⁻ + e⁻", "eV": {"ωB97M-V": 10.45, "PBE0-D3(BJ)": 10.62, "r²SCAN-D4": 10.96, "B2GP-PLYP-D3(BJ)": 9.99, "CCSD(T)": 10.53}, "agreement": "They agree on its sign, and span 0.97 eV (9% of ωB97M-V's).", "of_which_eV": {"zero-point": -0.18, "spin–orbit": 0.01}}]}], "notes": ["In ωB97M-V the lowest dissociative ionisation here is e⁻ + Cu(OH)2 → Cu(OH)⁺ + OH + 2 e⁻, at 12.15 eV. It's the lowest in the other methods too.", "In ωB97M-V the lowest dissociative attachment here is e⁻ + Cu(OH)2 → Cu(OH) + OH⁻, at 1.23 eV. It's the lowest in the other methods too."]}, "structures": [{"species": "Cu(OH)2", "spin": "doublet", "⟨S²⟩_in_ωB97M-V": 0.76, "starts_relaxed": {"by the learned potential": 32, "by DFT": 5}, "in_ωB97X-D3(BJ)": {"parts": [{"part": "Cu", "count": 1, "Hirshfeld_charge_e": 0.6, "Hirshfeld_spin": 0.57}, {"part": "OH", "count": 2, "distances_Å": {"Cu–O": 1.742}, "Hirshfeld_charge_e": -0.3, "Hirshfeld_spin": 0.22}], "angles_degrees": {"O–Cu–O": [180]}, "zero_point_energy_eV": 0.708, "harmonic_wavenumbers_cm⁻¹": "104 192 522 631 691 718 785 3883 3888", "atoms_Å": "Cu 0.000 0.000 0.000; O 1.674 0.292 0.385; H 2.296 -0.425 0.231; O -1.674 -0.293 -0.383; H -2.297 0.423 -0.228"}}, {"species": "Cu(OH)2⁺", "spin": "triplet", "⟨S²⟩_in_ωB97M-V": 2.02, "spins_relaxed": ["singlet", "triplet", "quintet"], "electronic_energies_of_other_low_spins_over_this_one_eV": {"singlet": {"ωB97M-V": 0.08, "PBE0-D3(BJ)": 0.1, "r²SCAN-D4": 0.16, "B2GP-PLYP-D3(BJ)": 0.06, "note": "This is a mixture of spins (⟨S²⟩ is 1.01 in ωB97M-V), so the pure singlet's gap may differ much. It's probably about twice as large."}}, "starts_relaxed": {"by the learned potential": 60, "by DFT": 9}, "in_ωB97X-D3(BJ)": {"parts": [{"part": "Cu", "count": 1, "Hirshfeld_charge_e": 0.75, "Hirshfeld_spin": 0.46}, {"part": "OH", "count": 2, "distances_Å": {"Cu–O": 1.789}, "Hirshfeld_charge_e": 0.13, "Hirshfeld_spin": 0.77}], "angles_degrees": {"O–Cu–O": [178]}, "zero_point_energy_eV": 0.629, "harmonic_wavenumbers_cm⁻¹": "99 112 439 471 501 547 553 3704 3717", "atoms_Å": "Cu 0.000 0.000 0.000; O 1.751 0.204 0.304; H 2.328 -0.307 0.905; O -1.760 -0.208 -0.249; H -2.496 0.247 0.204"}}, {"species": "Cu(OH)2⁻", "spin": "singlet", "spins_relaxed": ["singlet", "triplet"], "starts_relaxed": {"by the learned potential": 24, "by DFT": 5}, "in_ωB97X-D3(BJ)": {"parts": [{"part": "Cu", "count": 1, "Hirshfeld_charge_e": 0.08}, {"part": "OH", "count": 2, "distances_Å": {"Cu–O": 1.844}, "Hirshfeld_charge_e": -0.54}], "angles_degrees": {"O–Cu–O": [177]}, "zero_point_energy_eV": 0.663, "harmonic_wavenumbers_cm⁻¹": "145 175 178 492 590 686 694 3868 3868", "atoms_Å": "Cu 0.000 0.000 0.000; O 1.238 -0.878 -1.047; H 1.689 -0.233 -1.598; O -1.212 0.816 1.124; H -2.049 0.910 0.661"}}], "notes_on_the_results": {"doubts": ["The double hybrid lies 0.81 eV outside the other functionals' range for the vertical electron affinity (and over 0.6 eV for the anion's vertical detachment energy, the adiabatic electron affinity and 4 thresholds). Either side may be wrong, as where one determinant describes a species badly.", "In ωB97M-V, Cu(OH)2⁺ at the neutral's structure is a mixture of spins (⟨S²⟩ is 0.86, against 0.00 for a pure singlet), and no energy is corrected for that."]}, "run_times": ["search over shapes, conformers and spins, with the learned potential OrbMol-v2 (5 atoms): 13 s on 4 vCPUs (Intel Xeon).", "ωB97X-D3(BJ) relaxations of a neutral species, with its vibrations, and its single points in four functionals and with spin–orbit coupling, and its ions at that structure, its Hartree–Fock orbitals and its dipole in small fields, in PySCF, 3 runs (2 to 5 atoms): 21 to 500 s each on 4 vCPUs (AMD EPYC, Intel Xeon).", "CCSD(T) in a quadruple-zeta basis, in PySCF, 6 runs (5 atoms): 52 to 397 s each on 16 vCPUs (AMD EPYC, Intel Xeon).", "search over the ions' shapes, conformers and spins, with the learned potential OrbMol-v2, 2 runs (3 to 5 atoms): 17 to 40 s each on 4 vCPUs (AMD EPYC).", "ωB97X-D3(BJ) relaxations of a cation, with its vibrations, and its single points in four functionals and with spin–orbit coupling, in PySCF, 3 runs (2 to 5 atoms): 16 to 503 s each on 4 vCPUs (AMD EPYC, Intel Xeon).", "ωB97X-D3(BJ) relaxations of an anion, with its vibrations, and its single points in four functionals and with spin–orbit coupling, in PySCF, 3 runs (2 to 5 atoms): 16 to 238 s each on 4 vCPUs (AMD EPYC, Intel Xeon).", "CCSD(T) in a quadruple-zeta basis, in PySCF, 3 runs (3 atoms): 78 to 174 s each on 8 vCPUs (AMD EPYC, Intel Xeon).", "CCSD(T) in a quadruple-zeta basis, in PySCF, 3 runs (2 atoms): 8 s each on 4 vCPUs (AMD EPYC).", "a repeat of two charges' ωB97M-V single points, for the orbital between them, in PySCF (5 atoms): 82 s on 4 vCPUs (Intel Xeon)."]}